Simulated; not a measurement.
{"property": "adsorption energy", "adsorbate": "Si2H6", "adsorbate_name": "disilane", "adsorbate_formula": "H6Si2", "surface": "bare amorphous InGaZnO₄", "definition": "The energy of the slab with one adsorbate, less those of the relaxed clean slab and the free adsorbate, so that a negative one means binding. It has no zero-point, thermal or spin–orbit term.", "method": "Plane-wave PAW DFT in our DFT code, with a dipole correction and Gaussian smearing of 0.01 eV, extrapolated to none. r²SCAN+rVV10 relaxed the slabs at a cutoff of 570 eV with the Γ point. rev-vdW-DF2, RPBE-D3, HSE06-D3 and ωB97M-V are self-consistent single points on those structures, at 510 eV (570 for ωB97M-V). D3 is the dftd3 library's, with zero damping for RPBE and Becke–Johnson damping for HSE06. VASP 6.6.1 repeated the main single points at 600 eV, from two starts of the spins and with a free moment. The free adsorbate is in a box, at Γ. Our DFT code's cutoffs are the middle of a smooth edge, and its single points have its search for lower electronic states. The slab's runs have no spin, and that with the adsorbate was tested for a magnetic state.", "slab": "The slab was cut from a glass that the learned potential PET-MAD-S 1.6 quenched from the melt, and that r²SCAN+rVV10 relaxed to zero stress. Its lower part is held, and carries three split water molecules. That potential placed the water, and annealed the slab, and r²SCAN+rVV10 then chose among several forms. Its cell has 51 O, 12 Zn, 12 In, 12 Ga and 6 H, and one adsorbate on one side, which is 0.86 per nm².", "search": "The learned potential PET-MAD with D3 proposed poses from 80 starts and 48 further moves, and a second search proposed other sites for a product. DFT took a few steps in 10 trials, and went on to relax 5. The search was for the whole molecule, and didn't look for its reactions, whose products may lie much lower. Starts were put in contact, so a barrier may lie between the gas and a structure here.", "known_errors": "Against 25 measured energies of small molecules on bare MgO, TiO₂ and ZnO, r²SCAN+rVV10 passed our check. It missed them by 0.12 eV on average (20% of their mean), always binding too strongly, and changes between like cases by 0.08 eV (23%). The other methods' errors in the energies were 9% in rev-vdW-DF2, 17% in RPBE-D3, 24% in HSE06-D3 and 19% in ωB97M-V. None of those adsorbates had Si, so this case counts as unchecked. In 76 adsorptions of molecules on silicon and, less often, its oxide and nitride, mostly weak ones, the mean differences from our values corrected to CCSD(T) were 8% (0.05 eV) for r²SCAN+rVV10, 10% for rev-vdW-DF2, 12% for ωB97M-V, 15% for RPBE-D3 and 17% for HSE06-D3. In 70 random cases, two searches that were at least as thorough as this one differed by over 0.05 eV in five (by up to 1.2 eV, or about 50%), and in a sixth only one of them found a minimum with the molecule whole. So a lower structure is missed in a few per cent or more. In 25 cases, 1.3 to 2 times the area moved the energy by 0.02 eV on average (1%), and 0.19 at most. In 27 cases on nine crystalline faces, a slab half as thick again moved it by 0.01 eV on average (1%) and 0.08 at most, but on rutile TiO₂(110) the thickness moved it by up to 0.3 eV (12%). ", "notes": ["This is one patch of 1.2 nm² of one glass, whose sites differ from each other and from other patches'."], "adsorption_energy_eV": {"r²SCAN+rVV10": -0.95, "rev-vdW-DF2": -0.76, "RPBE-D3": -0.82, "HSE06-D3": -1.01, "ωB97M-V": -0.98, "r²SCAN+rVV10 in VASP": -0.95}, "agreement": "The 5 functionals agree on the sign. They span 0.25 eV, or 26% of r²SCAN+rVV10's value.", "lower_product_from_another_start": {"about": "So in r²SCAN+rVV10 the whole adsorbate is at best metastable. The barrier to this wasn't calculated and may be high, and other products may lie lower.", "binding": "It is split into H3OSi (with O from the slab, with no bond to the surface) and SiH3 (bonded to the surface's O). Within the adsorbate 1 Si–Si bond opened. Within the slab 1 In–O and 1 Ga–O bonds opened.", "energy_from_the_same_zero_eV": {"r²SCAN+rVV10": -2.55, "rev-vdW-DF2": -2.54, "RPBE-D3": -2.48, "HSE06-D3": -2.56, "ωB97M-V": -2.66}}, "log10_of_the_desorption_rate_per_s": {"about": "Only an estimate, which takes the binding energy for the barrier. Its prefactor of 1e15 per second is assumed, and could be off by two or three powers of ten. Each 0.1 eV of error in the energy is about another, and r²SCAN+rVV10 mostly binds too strongly, so the true rate is probably higher, and may lie outside the range. A reaction may come first.", "150 °C": {"r²SCAN+rVV10": 4, "range_over_the_functionals": [3, 6]}, "300 °C": {"r²SCAN+rVV10": 7, "range_over_the_functionals": [6, 8]}}, "in_r²SCAN+rVV10": {"geometry": {"about": "A bond here is a distance within 0.4 Å of the sum of two covalent radii, or 0.3 Å with H, and a partial one within about 0.7 Å.", "binding": "Its H is near enough to the surface's Ga for a long or partial bond.", "bonds_to_the_surface": {"adsorbate H (which had bonds to 1 Si) to surface Ga (which had bonds to 4 O)": {"ang": [2.17], "bond_index_ICOBI": [0.11]}}, "height_of_its_lowest_Si_over_the_outermost_O_ang": -0.07, "its_most_changed_bonds_free_and_adsorbed_ang": {"Si–H": [[1.485, 1.521], [1.485, 1.495], [1.485, 1.478], [1.485, 1.491]], "Si–Si": [[2.335, 2.348]]}, "largest_move_in_the_slab_but_for_H_ang": {"O": 0.16}, "shortest_distance_to_its_periodic_images_ang": 6.98}, "parts_of_the_energy_eV": {"straining_the_slab": 0.05, "straining_the_adsorbate": 0.08, "joining_the_two_in_those_shapes": -1.08}, "rVV10's_term_within_the_whole_eV": -0.36, "bader_charges_e": {"warning": "Some basins in these runs were ill defined or lay off the nuclei, so these charges are less sure than usual.", "net_on_the_adsorbate's_atoms": 0.04, "at_its_closest_bonds_before_and_after": {"adsorbate H (which had bonds to 1 Si)": [-0.68, -0.69], "surface Ga (which had bonds to 4 O)": [1.89, 1.89]}}, "dipole_of_the_free_adsorbate_debye": 0.0, "shift_of_the_vacuum_level_on_adsorption_eV": -0.29, "other_relaxed_structures": [{"binding": "Its H is near enough to the surface's Zn for a long or partial bond.", "closest_bonds": ["adsorbate H (which had bonds to 1 Si) to surface Zn (which had bonds to 3 O), 1.84 Å"], "energy_from_the_same_zero_eV": -0.87}, {"binding": "1 of its Si is bonded to 1 O of the surface; 1 of its H is bonded to 1 Zn of the surface.", "closest_bonds": ["adsorbate Si (which had bonds to 3 H and 1 Si) to surface O (which had bonds to 1 Ga and 1 In), 1.88 Å", "adsorbate H (which had bonds to 1 Si) to surface Zn (which had bonds to 3 O), 1.77 Å"], "energy_from_the_same_zero_eV": -0.69}], "structure": {"about": "In Å, from the slab's nearest atom, with z along the outward normal.", "cell_ang": [[10.829, 0.0, 0.0], [0.318, 10.751, 0.0], [0.0, 0.0, 32.0]], "adsorbate": ["Si -2.69 -2.31 1.72", "H -2.45 -2.44 0.25", "H -1.80 -3.25 2.45", "H -4.12 -2.66 1.97", "Si -2.29 -0.08 2.33", "H -1.74 0.66 1.11", "H -1.29 0.10 3.41", "H -3.51 0.68 2.68"], "nearest_atoms_of_the_slab": ["Ga 0.00 0.00 0.00", "Zn -3.04 -0.46 -1.20", "O 0.35 -1.14 1.40", "O -1.16 -0.47 -1.38", "O -4.44 -0.17 0.10", "O 0.50 1.74 -0.31", "O -2.67 -4.32 -1.98", "O -3.04 -5.47 0.87", "Zn -6.13 -0.84 0.25", "O -3.71 -1.58 -2.65", "Ga -2.24 -5.58 -0.72", "O -6.45 -5.01 1.80", "Ga -7.03 -3.83 0.60", "O -7.36 -2.03 0.91", "In -4.98 -5.78 0.67", "In -4.57 -3.50 -2.33", "O -5.73 -4.16 -0.75", "Zn -5.04 1.53 -0.55", "O 0.23 -3.20 -2.39"]}}, "orbital_levels_from_the_vacuum_eV": {"about": "A thin slab's edges differ from a thick crystal's, and may be those of either face. An empty level within 1.2 eV of the vacuum is left out.", "r²SCAN+rVV10": {"clean_slab_over_the_whole_zone": {"highest_filled": -7.22, "lowest_empty": -5.28}, "free_adsorbate": {"highest_filled": -7.5}, "with_the_adsorbate_on_the_mesh": {"highest_filled": -7.0, "lowest_empty": -4.96, "shares_of_those_on_the_adsorbate": [0.01, 0.01]}}, "HSE06": {"clean_slab_over_the_whole_zone": {"highest_filled": -8.01, "lowest_empty": -4.99}, "free_adsorbate": {"highest_filled": -8.0}, "with_the_adsorbate_on_the_mesh": {"highest_filled": -7.77, "lowest_empty": -4.66, "shares_of_those_on_the_adsorbate": [0.07, 0.01]}}}, "runs_below": "They are those on the slab with its adsorbate, and any that ran out of memory. The references' had like inputs, and are left out with their warnings. The first steps were stopped after six on purpose, which our DFT code can call a failure.", "run_times": ["search for poses with the learned potential PET-MAD-S 1.6.0 and D3 (101 atoms): 843 s on 16 vCPUs (AMD EPYC).", "r²SCAN+rVV10 first steps from several poses in our DFT code, 3 runs (101 atoms): 103 to 291 s each on 8 vCPUs (AMD EPYC).", "r²SCAN+rVV10 relaxation in our DFT code, 3 runs (101 atoms): 34 to 137 s each on 8 vCPUs (AMD EPYC).", "relaxations with a learned potential, and not DFT (101 atoms): 37 s on one shared H100.", "r²SCAN+rVV10 single point in our DFT code, 4 runs (101 atoms): 94 to 467 s each on 8 vCPUs (AMD EPYC, Intel Xeon).", "rev-vdW-DF2 and RPBE single points in our DFT code, 2 runs (101 atoms): 39 to 42 s each on 8 vCPUs (AMD EPYC, Intel Xeon).", "HSE06 single point in our DFT code, 2 runs (101 atoms): 670 to 698 s each on 8 vCPUs (Intel Xeon).", "ωB97M-V single point in our DFT code, 2 runs (101 atoms): 816 to 1,250 s each on 8 vCPUs (AMD EPYC, Intel Xeon)."]}